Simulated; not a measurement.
{"formula": "Rb4AmO4", "space_group": "C2/m", "property": "band gap", "method": {"name": "HSE06, without phonons or spin–orbit coupling", "program": "our DFT code", "known_error": "We have no test on such magnets, and in our tests on four magnetic dioxides of actinides HSE06 missed the measured gap by 0.3 eV on average."}, "notes": ["With americium this gap may depend on the code: in our one test, of its diiodide, VASP's was 0.4 eV narrower than our DFT code's.", "HSE06 with spin–orbit coupling isn't set up here for magnets.", "Spin–orbit coupling, which is left out, splits a partly filled f shell, and may change this gap markedly.", "The remaining notes are on the crystal's structure and ground state.", "Nearly all the compounds of Am from which the hull is built are copies of like elements' compounds, so a missing competing phase is likelier than usual.", "A partly filled 5f shell has several states in r²SCAN, and a calculation can end in one that is up to 0.1 eV per atom above the lowest, with another gap and another ranking of the magnetic orders. In our tests against measurement, r²SCAN bound trivalent americium too weakly, by about 0.8 eV for each Am atom, and tetravalent by 0.4. So it can make americium divalent where it really isn't.", "r²SCAN can give a metal moments that are too large, or that the real one lacks, and can choose the wrong order."], "caution": "The crystal's structure or ground state is in some doubt; see the notes after the results.", "values": {"band_gap_eV": 1.26, "gap_type": "direct", "valence_top_at": "Γ", "conduction_bottom_at": "Γ", "least_direct_gap_eV": 1.26, "band_gap_with_spin_orbit_eV": null}, "structure": {"cell": {"a": 13.116, "b": 3.715, "c": 9.395, "beta": 121.31}, "sites": [["Rb", "4i", 0.206, 0, 0.8166], ["Rb", "4i", 0.3874, 0, 0.6021], ["Am", "2a", 0, 0, 0], ["O", "4i", 0.1633, 0, 0.2437], ["O", "4i", 0.4313, 0, 0.0809]], "relaxed_in": "r²SCAN", "starting_structure": "a guess, made by putting other elements into another crystal's structure, with its cell estimated from like compounds, by learned potentials and a fit to DFT's volumes"}, "ground_state": {"method": "r²SCAN", "program": "our DFT code", "energy_above_hull_meV_per_atom": 7, "band_gap_eV": 0.0, "band_gap_with_spin_orbit_eV": 0.0, "magnetic_order": "ferromagnetic", "kind_of_order_is_decided_in_this_method": false}, "notes_on_the_results": {"notes": ["Both edges belong to the majority spin.", "The structure was relaxed as a metal's, since r²SCAN leaves it no gap.", "The remaining notes are on the crystal's structure and ground state.", "The crystal lies 7 meV per atom above another structure of this formula, one built by analogy with a form of Rb₄PuO₄, in space group C2/m too but 35% larger in volume.", "The ground state's moments on americium are the spins alone, without the orbital moments that spin–orbit coupling brings. The real moments on americium, and their order, may be quite different, or they may vanish.", "The magnetic order is undecided, since the lowest states are too close to rank with confidence.", "r²SCAN puts the filled 5f levels of americium too high and the empty ones too low, which can close a gap, and then makes its magnetic order unreliable. Such salts are usually insulators, so the real crystal may well have a gap."]}, "run_times": {"this_property": ["Our DFT code, HSE06 single point with band energies, 2 runs (9 atoms, 108 k-points, bands at 7 k-points, spin-polarised): 4.2 to 5.7 min each on 16 vCPUs (Intel Xeon).", "Our DFT code, PBEsol+U single point, 2 runs (9 atoms, 24 k-points, spin-polarised): 10 to 12 s each on 4 vCPUs (Intel Xeon).", "Our DFT code, PBEsol+U search for the lowest filling of the orbitals (9 atoms, 24 k-points, spin-polarised, light settings): 28 s on 4 vCPUs (Intel Xeon).", "Together these used 2.7 vCPU-hours."]}}